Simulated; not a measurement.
{"material": "amorphous Hf₇₅Si₂₅ oxide", "family": "amorphous high-κ oxides", "design": {"base": "Hf", "second": "Si", "second_percent": 25, "third": null, "third_percent": 0, "fourth": null, "fourth_percent": 0, "nitrogen": 0}, "nominal_atomic_percent": {"Hf": 25.0, "O": 66.67, "Si": 8.33}, "method": "One cell of this glass, which learned potentials quenched from the melt and DFT then relaxed. One cell's values scatter about the glass's. Springs kept the hot anions from pairing. So fast a quench leaves more disorder than a real glass has, and the composition may really crystallise or unmix. VASP then calculated the cells in r²SCAN+rVV10 at one k-point, without spin. A cell counts as relaxed if no force is over 0.15 eV/Å. A learned potential proposes how the ions follow a strain or a field, and directions in which it slides are pinned. That can leave one cell's modulus a fifth too high. The moduli are Voigt's averages, an upper bound. Neighbours are counted within 1.32 times the cation's usual distance to its three nearest anions, and their means are over the cations. The mean bond length averages each kind of bond's median. The formation energy is from the elements' crystals and molecules, whose runs had their own cutoff and k-meshes, with no correction. The electrons' responses are plain r²SCAN's. The spectrum is of independent electrons on a finer mesh, with the empty bands raised by HSE06's shift. Tauc's line is fitted where α is 30,000 to 200,000 per cm, and no gap is given where it ends well below the cells' lowest transitions. The index is at 633 nm, from ε∞ in a finite field, with that spectrum's dispersion.", "check_against_measurements": {"summary": "Against measurements on dense films and bulk glasses of oxides and oxynitrides, this method's mean error, and its root-mean-square error in a change, were: density 1% low and 5% (45 cases); Young's modulus 18% low and 21% (29 cases); index 1% high and 3% (34 cases); dielectric constant κ 3% low and 37% (76 cases); Tauc gap 13% low and 23% (31 cases, and 1 with no value). Over amorphous materials of all sorts, they were 1% high and 2% for 50 bond lengths, and 1% high and 13% for 53 coordination numbers. No formation energy or thermal conductivity was compared.", "properties": {"density": {"bar": "met", "least_change_taken_as_resolved": "12%"}, "Young's modulus": {"bar": "missed, with an error in a change of 21% (23% among films), against a bar of 11% and 64% for predicting no change", "least_change_taken_as_resolved": "26%"}, "refractive index": {"bar": "missed, with an error in a change of 4.1% among films, against a bar of 3.5% and 19% for predicting no change", "least_change_taken_as_resolved": "7%"}, "dielectric constant κ": {"bar": "missed, with an error in a change of 37% (45% among films), against a bar of 15% and 90% for predicting no change", "least_change_taken_as_resolved": "57%"}, "Tauc gap": {"bar": "missed, with an error in a change of 23%, against a bar of 9% and 39% for predicting no change", "least_change_taken_as_resolved": "26%"}, "mean bond length": {"bar": "missed, with an error in a change of 2.7% among films, against a bar of 2% and 22% for predicting no change", "least_change_taken_as_resolved": "4%"}, "mean coordination number": {"bar": "missed, with an error in a change of 13% (15% among films), against a bar of 10% and 69% for predicting no change", "least_change_taken_as_resolved": "17%"}}}, "atoms_in_the_cell": {"Hf": 25, "O": 66, "Si": 8}, "density_g_per_cm3": 7.739, "youngs_modulus_gpa": 124.684, "mean_coordination": 5.576, "mean_bond_length_angstrom": 2.008, "formation_energy_ev_per_atom": -3.524, "bulk_modulus_gpa": 93.925, "shear_modulus_gpa": 48.752, "failures": [], "structure_from_the_learned_potential": {"cubic_cell_side_angstrom": 10.72, "positions_angstrom": {"Hf": [[0.15, 9.248, 1.285], [5.971, 7.171, 7.441], [1.682, 1.293, 6.368], [2.897, 0.089, 3.373], [6.105, 5.091, 4.036], [4.449, 5.92, 1.427], [4.428, 3.664, 6.923], [6.647, 1.674, 5.604], [6.807, 5.522, 10.14], [5.001, 8.387, 4.211], [4.319, 10.174, 6.89], [1.039, 8.821, 8.577], [0.176, 5.391, 6.547], [3.21, 3.351, 3.404], [2.188, 3.271, 9.274], [8.781, 9.839, 7.395], [10.712, 5.902, 9.761], [0.379, 8.736, 4.801], [6.189, 2.196, 2.395], [8.214, 3.921, 7.67], [7.759, 1.78, 10.23], [7.857, 9.684, 3.092], [10.288, 1.64, 2.0], [8.711, 6.277, 1.882], [8.382, 7.044, 5.306]], "O": [[2.397, 1.949, 0.096], [2.519, 3.056, 7.184], [0.984, 4.294, 0.044], [10.663, 9.076, 6.825], [9.345, 10.553, 1.871], [4.739, 1.475, 6.525], [9.675, 1.992, 3.796], [3.578, 8.952, 2.869], [4.195, 1.685, 2.885], [10.601, 5.537, 1.955], [6.681, 3.159, 4.099], [0.146, 6.942, 8.08], [6.395, 6.189, 5.683], [2.774, 7.821, 8.291], [7.622, 3.656, 9.733], [0.235, 3.568, 5.612], [6.524, 7.504, 9.565], [1.635, 10.023, 10.341], [6.341, 1.306, 8.822], [2.123, 5.32, 8.883], [8.915, 1.803, 8.428], [9.22, 9.207, 4.584], [6.702, 5.944, 1.479], [9.995, 1.638, 10.633], [5.739, 9.747, 0.107], [4.366, 5.709, 7.593], [4.248, 3.037, 9.026], [0.334, 7.866, 10.429], [4.908, 5.14, 10.433], [4.793, 6.523, 3.405], [5.687, 1.954, 0.366], [3.654, 10.554, 1.188], [8.063, 5.726, 3.712], [10.461, 1.057, 6.134], [8.874, 5.902, 10.584], [4.239, 4.141, 4.96], [7.013, 8.277, 4.325], [8.849, 5.348, 6.358], [4.229, 7.758, 0.758], [2.091, 6.042, 6.344], [8.894, 8.191, 1.873], [7.462, 0.076, 6.339], [8.037, 2.219, 1.502], [6.904, 0.702, 3.648], [2.383, 1.921, 4.581], [6.372, 3.348, 6.871], [8.471, 2.673, 5.989], [1.111, 3.141, 2.446], [3.923, 0.495, 9.425], [4.611, 8.176, 6.189], [10.302, 10.389, 8.832], [7.027, 5.526, 8.146], [7.895, 9.848, 9.292], [7.877, 8.053, 7.038], [2.409, 10.407, 7.403], [0.783, 8.397, 2.85], [0.93, 1.875, 8.495], [5.925, 9.258, 2.425], [4.421, 10.304, 4.854], [1.12, 0.316, 2.129], [2.609, 5.072, 2.074], [10.185, 4.456, 8.352], [5.012, 4.04, 2.434], [5.588, 9.23, 8.173], [10.454, 6.821, 5.115], [1.696, 10.24, 4.894]], "Si": [[2.829, 6.301, 7.752], [5.018, 1.708, 9.603], [9.903, 2.367, 5.326], [2.794, 0.393, 10.633], [10.298, 1.258, 9.082], [1.106, 4.555, 1.654], [6.465, 9.14, 9.559], [4.674, 9.206, 1.339]]}}, "structure_relaxed_by_dft": {"cubic_cell_side_angstrom": 10.721, "positions_angstrom": {"Hf": [[0.156, 9.235, 1.291], [5.98, 7.191, 7.458], [1.668, 1.293, 6.358], [2.913, 0.099, 3.381], [6.094, 5.086, 4.08], [4.475, 5.924, 1.428], [4.421, 3.667, 6.927], [6.627, 1.664, 5.589], [6.823, 5.51, 10.134], [5.027, 8.39, 4.223], [4.326, 10.186, 6.905], [1.035, 8.811, 8.585], [0.18, 5.384, 6.558], [3.219, 3.353, 3.399], [2.17, 3.273, 9.259], [8.794, 9.876, 7.38], [10.707, 5.891, 9.757], [0.386, 8.732, 4.815], [6.195, 2.203, 2.391], [8.196, 3.917, 7.659], [7.752, 1.758, 10.218], [7.879, 9.693, 3.095], [10.298, 1.637, 1.986], [8.705, 6.266, 1.888], [8.384, 7.045, 5.315]], "O": [[2.37, 1.946, 0.08], [2.512, 3.061, 7.177], [1.015, 4.323, 0.052], [10.667, 9.073, 6.833], [9.344, 10.553, 1.842], [4.719, 1.492, 6.525], [9.687, 1.973, 3.794], [3.607, 8.962, 2.873], [4.206, 1.688, 2.887], [10.594, 5.517, 1.993], [6.673, 3.154, 4.105], [0.146, 6.932, 8.073], [6.399, 6.218, 5.698], [2.774, 7.829, 8.288], [7.619, 3.644, 9.719], [0.223, 3.525, 5.654], [6.562, 7.512, 9.569], [1.637, 10.006, 10.354], [6.328, 1.326, 8.802], [2.096, 5.317, 8.837], [8.904, 1.766, 8.412], [9.242, 9.238, 4.59], [6.704, 5.951, 1.46], [9.994, 1.662, 10.624], [5.748, 9.759, 0.121], [4.364, 5.718, 7.581], [4.228, 3.041, 9.028], [0.331, 7.849, 10.431], [4.912, 5.143, 10.426], [4.829, 6.531, 3.406], [5.684, 1.948, 0.362], [3.652, 10.562, 1.192], [8.04, 5.737, 3.72], [10.431, 1.012, 6.14], [8.878, 5.888, 10.597], [4.238, 4.15, 4.961], [7.036, 8.298, 4.335], [8.856, 5.339, 6.358], [4.23, 7.764, 0.759], [2.086, 6.076, 6.312], [8.911, 8.179, 1.903], [7.412, 0.052, 6.334], [8.04, 2.221, 1.492], [6.913, 0.709, 3.638], [2.388, 1.927, 4.575], [6.364, 3.359, 6.849], [8.452, 2.65, 5.988], [1.123, 3.132, 2.442], [3.919, 0.493, 9.425], [4.62, 8.197, 6.201], [10.311, 10.377, 8.85], [7.022, 5.53, 8.139], [7.89, 9.89, 9.285], [7.886, 8.074, 7.04], [2.41, 10.416, 7.396], [0.8, 8.396, 2.86], [0.92, 1.865, 8.476], [5.948, 9.258, 2.43], [4.432, 10.319, 4.861], [1.117, 0.31, 2.13], [2.625, 5.072, 2.086], [10.174, 4.442, 8.358], [5.029, 4.046, 2.436], [5.577, 9.231, 8.198], [10.448, 6.821, 5.13], [1.696, 10.251, 4.898]], "Si": [[2.829, 6.312, 7.729], [5.008, 1.716, 9.6], [9.884, 2.336, 5.333], [2.787, 0.388, 10.637], [10.297, 1.251, 9.08], [1.116, 4.561, 1.671], [6.472, 9.15, 9.571], [4.677, 9.211, 1.356]]}}, "run_times": ["melt and quench on the learned potential PET-MAD-S 1.6 (with VASP's single points, to correct its pressure), 3 runs (99 atoms): 5,259 to 6,673 s each on 4 vCPUs (AMD EPYC).", "r²SCAN+rVV10 relaxation in VASP, 6 runs (99 to 102 atoms): 273 to 834 s each on 16 vCPUs (AMD EPYC, Intel Xeon).", "r²SCAN response to a field in VASP, 4 runs (99 to 102 atoms): 1,004 to 1,552 s each on 16 vCPUs (AMD EPYC, Intel Xeon).", "r²SCAN+rVV10 force constants in VASP, 4 runs (99 to 102 atoms): 426 to 570 s each on 16 vCPUs (AMD EPYC, Intel Xeon).", "r²SCAN+rVV10 elastic constants in VASP, 6 runs (99 to 102 atoms): 722 to 988 s each on 16 vCPUs (AMD EPYC, Intel Xeon).", "HSE06 levels in VASP, 4 runs (99 to 102 atoms): 149 to 307 s each on 16 vCPUs (AMD EPYC, Intel Xeon).", "r²SCAN optical spectrum in VASP, 4 runs (99 to 102 atoms): 424 to 662 s each on 16 vCPUs (AMD EPYC, Intel Xeon).", "melt and quench on the learned potential PET-MAD-S 1.6, 3 runs (99 to 102 atoms): 3,770 to 7,107 s each on 4 vCPUs (AMD EPYC, Intel Xeon)."]}